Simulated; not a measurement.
{"formula": "K4GeO4", "space_group": "P-1", "property": "electronic permittivity and Born charges", "method": {"name": "HSE06 perturbation theory, with the ions held, on the structure from r²SCAN", "program": "dft", "known_error": "In our tests of HSE06 on 19 crystals without moments, the electronic permittivity was typically 2% from the measured one, and at worst 35% too low."}, "notes": ["The indices and the reflectance, at normal incidence, hold well below the gap and above the vibrations, and the polarisability is by Clausius and Mossotti's relation. A single permittivity is a mean over directions, and the single index and the reflectance follow from the mean electronic permittivity. The principal indices are listed lowest first, and the birefringence is their spread.", "Tensors have x along a and y in the plane of a and b, and a Born tensor is that of the atom at its site's listed position, with a row for each direction of the field. An element's sites are numbered in the structure's order.", "The structure's stability wasn't tested in HSE06.", "The remaining notes are on the crystal's structure and ground state.", "The gap in r²SCAN is typically 20 to 30% too narrow, by our tests."], "structure": {"cell": {"a": 6.319, "b": 6.419, "c": 9.308, "alpha": 72.42, "beta": 80.19, "gamma": 66.5}, "sites": [["K", "2i", 0.2175, 0.4641, 0.1254], ["K", "2i", 0.2466, 0.2701, 0.5367], ["K", "2i", 0.2504, 0.9177, 0.3474], ["K", "2i", 0.2803, 0.0023, 0.9428], ["Ge", "2i", 0.2626, 0.6579, 0.7487], ["O", "2i", 0.0435, 0.7926, 0.8767], ["O", "2i", 0.1105, 0.6693, 0.6015], ["O", "2i", 0.4337, 0.3634, 0.8398], ["O", "2i", 0.4415, 0.8268, 0.6849]], "relaxed_in": "r²SCAN", "starting_structure": "a measured one from the Crystallography Open Database"}, "values": {"electronic_permittivity": 2.5, "refractive_index": 1.58, "principal_refractive_indices": [1.575, 1.581, 1.589], "birefringence": 0.014, "reflectance_below_the_gap": 0.051, "electronic_polarisability_Å3_per_formula_unit": 13.1, "electronic_permittivity_tensor": [[2.51, 0, 0.02], [0, 2.5, -0.01], [0.02, -0.01, 2.49]], "born_charges_e": [{"site": "K1", "mean": 1.13, "tensor": [[1.26, 0.03, 0.06], [0.02, 0.93, -0.09], [0.04, -0.08, 1.19]]}, {"site": "K2", "mean": 1.13, "tensor": [[1.09, 0.03, 0.01], [0.01, 1.21, 0.03], [0.06, 0.06, 1.1]]}, {"site": "K3", "mean": 1.15, "tensor": [[1.1, -0.11, -0.02], [-0.09, 1.16, -0.03], [-0.03, -0.07, 1.18]]}, {"site": "K4", "mean": 1.15, "tensor": [[1.06, 0.04, 0], [0.07, 1.27, 0.09], [-0.03, 0.1, 1.11]]}, {"site": "Ge", "mean": 2.67, "tensor": [[2.74, -0.01, 0.05], [-0.02, 2.66, -0.06], [0.06, -0.06, 2.61]]}, {"site": "O1", "mean": -1.82, "tensor": [[-1.75, 0.25, 0.19], [0.25, -1.83, -0.35], [0.23, -0.35, -1.88]]}, {"site": "O2", "mean": -1.8, "tensor": [[-1.88, -0.06, -0.41], [-0.11, -1.55, -0.12], [-0.47, -0.11, -1.98]]}, {"site": "O3", "mean": -1.81, "tensor": [[-1.54, 0.18, -0.13], [0.19, -2.21, 0.36], [-0.11, 0.33, -1.67]]}, {"site": "O4", "mean": -1.8, "tensor": [[-2.1, -0.35, 0.26], [-0.32, -1.64, 0.16], [0.25, 0.18, -1.66]]}]}, "ground_state": {"method": "r²SCAN", "program": "dft", "energy_above_hull_meV_per_atom": 0, "magnetic_order": "none"}, "run_times": {"this_property": ["HSE06 single point (18 atoms, 12 k-points): 10 s on 16 vCPUs (AMD EPYC).", "HSE06 DFPT permittivity and Born charges with their ground state (18 atoms, 12 k-points, further k-points of its own for the field's response): 55 s on 16 vCPUs (AMD EPYC).", "Together these used 17 vCPU-minutes."]}}